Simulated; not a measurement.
{"formula": "VS2", "space_group": "R3m", "property": "electric field gradients and quadrupole couplings", "method": {"name": "r²SCAN+rVV10", "program": "dft", "known_error": "In our tests on 74 crystals, none a known magnet or with a U, 83 quadrupole couplings lay typically 10% from the measured ones, but small ones can be far off, and in four salts with nearly degenerate d orbitals Fe's Mössbauer splittings were mostly 1.6 to 3 times too large."}, "notes": ["The gradients are for atoms at rest. Vzz is the tensor's principal value of largest size. A coupling is the size of eQVzz/h, for the isotope's tabulated quadrupole moment Q (Stone, IAEA, INDC(NDS)-0833, 2021). A site's number counts its element's sites in the structure's order.", "The gradients are those of the magnetic state, whose order, uneven filling of the orbitals or slight distortion can give a site a gradient or an asymmetry that the structure's symmetry forbids. Where it makes a site's atoms differ, the largest is given. An NQR line leaves out the hyperfine field of that order, which would split it.", "The remaining notes are on the crystal's structure and ground state.", "r²SCAN+rVV10 can choose the wrong magnetic order, or give one to a crystal that really has none."], "caution": "The crystal's structure or ground state is in some doubt; see the notes after the results.", "values": {"sites": {"V": {"Vzz_1e21_V_per_m2": -5.95, "asymmetry": 0.0, "Vzz_axis": "along c", "isotope": "51V", "quadrupole_coupling_size_MHz": 7.49, "highest_NQR_line_MHz": 1.6}, "S1": {"Vzz_1e21_V_per_m2": -5.23, "asymmetry": 0.0, "isotope": "33S", "quadrupole_coupling_size_MHz": 8.77, "highest_NQR_line_MHz": 4.39}, "S2": {"Vzz_1e21_V_per_m2": -5.16, "asymmetry": 0.0, "isotope": "33S", "quadrupole_coupling_size_MHz": 8.65, "highest_NQR_line_MHz": 4.33}}}, "structure": {"cell": {"a": 3.175, "c": 18.193}, "sites": [["V", "3a", 0, 0, 0], ["S", "3a", 0, 0, 0.2521], ["S", "3a", 0, 0, 0.4148]], "relaxed_in": "r²SCAN+rVV10", "starting_structure": "a calculated one from the Alexandria database"}, "ground_state": {"method": "r²SCAN+rVV10", "program": "dft", "energy_above_hull_meV_per_atom": 13, "magnetic_order": "antiferromagnetic", "kind_of_order_is_decided_in_this_method": false}, "notes_on_the_results": {"notes": ["By Löwdin's projections, V's d orbitals hold 3.79 electrons, and dxy + dx²−y² − (dxz + dyz)/2 − dz² is −0.11, with z along the axis of Vzz. These counts move charge from anions to cations, so they compare only between sites with like neighbours, and to about 0.03 electron. A positive imbalance makes Vzz more positive, but uneven p orbitals, which aren't counted, often outweigh it.", "The remaining notes are on the crystal's structure and ground state.", "The magnetic order is undecided, since the lowest states are too close to rank with confidence.", "Calculated moments can open a gap as narrow as this crystal's in one that is really a metal, as r²SCAN's do in TaSe₂, though a real gap may also be wider."]}, "run_times": {"this_property": ["r²SCAN+rVV10 single point with electric field gradients (6 atoms, 2,312 k-points, spin-polarised): 49 s on 16 vCPUs (AMD EPYC).", "r²SCAN+rVV10 single point (6 atoms, 2,312 k-points, spin-polarised): 44 s on 16 vCPUs (AMD EPYC).", "Together these used 25 vCPU-minutes."]}}